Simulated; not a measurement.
{"formula": "HfO2", "space_group": "P2_1/c", "property": "point defect", "of": {"defect": "As on O's site", "site": ["O", "4e", 0.4302, 0.1667, 0.6556]}, "method": {"name": "HSE06 supercell at one k-point, with the atoms relaxed from where r²SCAN left them after a search in PBEsol, and corrected for its size, with r²SCAN's changes of energy in a larger supercell of 144 atoms", "program": "VASP 6.6.1, with our DFT code for the band gap and the permittivities, and pydefect 0.10.1 for the correction", "known_error": "This sort of defect wasn't checked systematically, but donors' levels deeper than 0.1 eV were 0.3 eV from measured ones on average, and anion vacancies' 0.5 eV; those tests had no larger supercell and no relaxation in the hybrid. This method failed a later check on impurities of many sorts, though it would have passed without the cases in Ge. It missed 11 of 52 measured levels, and we allowed at most a fifth. With each missed one put at a band edge, it was off by 17% of the gap on average, and a guess of mid-gap by 24%. That leaves out 54 more, which it hadn't settled or hadn't been run for. Of the 33 in hosts other than Ge it missed 2, and was off by 9%, against that guess's 24%."}, "notes": ["The remaining notes are on the crystal's structure and ground state.", "The gap in r²SCAN is typically 20 to 30% too narrow, by our tests."], "caution": "Some of these results are doubtful; see the notes after them.", "values": {"host_band_gap_eV": 5.72, "stable_charges": [3, 1, -1], "further_charges_may_be_stable": true, "transition_levels": [{"charges": "+3/+1", "above_valence_band_eV": 2.67, "below_conduction_band_eV": 3.05}, {"charges": "+1/-1", "above_valence_band_eV": 3.55, "below_conduction_band_eV": 2.16}]}, "structure": {"cell": {"a": 5.115, "b": 5.181, "c": 5.296, "beta": 99.48}, "sites": [["Hf", "4e", 0.2238, 0.0419, 0.2918], ["O", "4e", 0.0519, 0.7424, 0.5216], ["O", "4e", 0.4302, 0.1667, 0.6556]], "relaxed_in": "r²SCAN", "starting_structure": "a measured one from the Crystallography Open Database"}, "ground_state": {"method": "r²SCAN", "program": "our DFT code", "energy_above_hull_meV_per_atom": 0, "magnetic_order": "none"}, "notes_on_the_results": {"notes": ["Charges from +3 to −1 were calculated, in a supercell of 72 atoms whose images lie 9.5 Å apart. There, at one mean-value k-point, away from Γ, VASP relaxed 71 defect structures with PBEsol, and then, with r²SCAN, the best at each charge that the defect held. A relaxation stops, often at its first step in the second functional, once it is predicted to gain under 4 meV more in the first or 8 meV in the second, and that gain is counted. One that runs out of steps may have up to 50 meV left. The size correction (after Kumagai and Oba) uses a static permittivity of 15 to 20 by axis. Each of two sites of O had its own search through the charges. The numbers here are for the site O2, on which the defect costs least in r²SCAN, to within 0.05 eV, at a charge of +1.", "VASP then relaxed the perfect cell and five of the defect's structures in HSE06, on the same lattice. The perfect cell's atoms moved by up to 0.01 Å, which gained 0.02 eV, and the defect's structures were given the same moves beforehand. The valence-band top is the perfect cell's highest level, moved by r²SCAN's step from its k-point to the true top. The gap of 5.72 eV is HSE06's by our DFT code on r²SCAN's structure, plus the 0.03 eV by which relaxing widened it at the cell's k-point. These values leave out spin–orbit coupling, which hardly changes the ground state's gap.", "With r²SCAN, VASP also relaxed the states that are stable or nearly so in a larger supercell, of 144 atoms whose images lie 12.4 Å apart, and corrected them likewise. That changed their energies by +0.08 eV at +3, +0.04 eV at +2, +0.06 eV at +1, +0.01 eV at 0 and +0.01 eV at −1. HSE06 wasn't run in that cell, and its energies at those charges are given the same changes.", "As the Fermi level rises through the gap, the defect's charge goes from +3 to +1, then −1. (+3/+1) lies 2.67 eV above the valence-band top and 3.05 eV below the conduction-band bottom. It takes more than one electron at once (negative U), and there the charge +2 lies 0.14 eV higher. (+1/−1) lies 3.55 eV above the valence-band top and 2.16 eV below the conduction-band bottom. It takes more than one electron at once, but there the charge 0 lies 0.10 eV higher, so near that a negative U isn't shown.", "Counting from the valence-band top, the study from r²SCAN's energies, in HSE06's gap of 5.69 eV on r²SCAN's structure, has (+3/+1) at 2.56 eV; (+1/−1) at 3.44 eV.", "At a charge of −1, it has 4 Hf at 2.44 to 2.81 Å and 7 O at 2.72 to 2.94 Å, where O had 3 Hf at 2.04 to 2.13 Å and 5 O at 2.53 to 2.95 Å, and lies 1.0 Å off the site. At a charge of +1, it has 1 O at 1.98 Å, where O had 3 Hf at 2.04 to 2.13 Å (of which 3 Hf are now 2.50 to 3.20 Å away), and lies 1.3 Å off the site. At a charge of +3, it has 2 O at 1.82 to 1.88 Å, where O had 3 Hf at 2.04 to 2.13 Å (of which 3 Hf are now 2.63 to 2.89 Å away), and lies 1.4 Å off the site.", "The defect's own relaxation in HSE06 gained 0.03 eV at +3, 0.02 eV at +2, 0.03 eV at +1, 0.02 eV at 0 and 0.02 eV at −1.", "The following capture's numbers are only for information, and aren't settled, since one of its two states isn't counted as stable. At a charge of −1 the defect can capture a hole from the valence-band top, which frees 3.46 eV. The atoms then move, by 2.7 amu^½ Å in mass-weighted distance, and give 0.99 eV to phonons, so the emission peaks at 2.47 eV. Of that relaxation, 0.33 eV is the correction for the cell's size, mostly for the ions' polarisation beyond it. The motion and its forces are only those within the cell. By the forces that set off that motion, the phonons' mean energy is 55 meV, and so the Huang–Rhys factor is 18. That makes the band 0.55 eV wide at half its height in the cold, and 0.62 eV at 300 K. The two states' parabolas cross 1.5 eV up, which is the classical barrier to capture without light. Any error in HSE06's gap passes into these energies. This capture is at the level (0/−1), 3.46 eV above the valence-band top and 2.26 eV below the conduction-band bottom. That isn't among the levels above, since the state at a charge of 0 misses being stable by 0.10 eV where it comes nearest. In that state, with one unpaired electron and 46% of the atoms' spin on one As, it has 4 Hf at 2.46 to 2.81 Å and 8 O at 2.60 to 3.00 Å, where O had 3 Hf at 2.04 to 2.13 Å and 5 O at 2.53 to 2.95 Å, and lies 1.0 Å off the site.", "The levels on the other site are only for information, and are from r²SCAN's energies in the first supercell, counted from HSE06's valence-band top. On O1 it costs 0.28 eV more in mid-gap, and has (+3/−1) at 3.25 eV.", "No charge more positive than +3 was calculated, though it may reach one, so a level may be missing. Only the nearest neighbours are listed, so longer bonds may be left out. An element's sites are numbered in the order in which the structure lists them.", "HSE06 often makes so wide a gap too narrow, by a few tenths of an eV or, in the widest, by over 2 eV, so levels may lie further from one edge or both than is given, and one just inside the true gap may be missed.", "The functionals r²SCAN and HSE06 agree that this defect can turn positive (a donor level) or negative (an acceptor level), and that it is stable at a charge of +3, +1 and −1. A level counts here however deep it is, and needn't dope the crystal. Further charges may be stable in each. Of the levels that can be compared, (+3/+1) differs most: r²SCAN and HSE06 put it 45% and 47% of the way up their gaps, and differ by 2% of the gap. These results aren't independent: the hybrid starts from r²SCAN's structures and spins and tries no other charge, and r²SCAN takes HSE06's band edges. The defect wasn't calculated in DD-RSH-CAM."]}, "run_times": {"this_property": ["Our DFT code, r²SCAN single point (12 atoms, 72 k-points): 15 s on 4 vCPUs (Intel Xeon).", "Our DFT code, HSE06 single point with band energies (12 atoms, 40 k-points, bands at 5 k-points): 63 s on 16 vCPUs (Intel Xeon).", "Our DFT code, r²SCAN single point with band energies (12 atoms, 126 k-points, bands at 4 k-points): 15 s on 4 vCPUs (Intel Xeon).", "Our DFT code, r²SCAN DFPT Γ-point phonons, permittivity and Born charges with their ground state (12 atoms, 72 k-points, further k-points of its own for the field's response): 29 s on 16 vCPUs (Intel Xeon).", "pydefect, finite-size charge corrections, 81 runs: 1 to 4 s each on 4 vCPUs (AMD EPYC), summing to 3.3 min.", "Its runs, timed or not, include those on the perfect crystal, and the semilocal search for the defect's structures."]}}